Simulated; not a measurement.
{"step": "SiH3F* → SiH3* + F*", "face": "C54-TiSi₂(131)", "about": "Part of a network of reactions for the thermal atomic layer deposition of TiSi2 on itself. The slab was cut from the crystal at rev-vdW-DF2's lattice (a = 4.805, b = 8.267, c = 8.541 Å), and is 7.5 Å thick, with its lowest 50% of atoms held and Si and Ti outermost. In rev-vdW-DF2 its surface energy is 10% above that of the lowest face that was tried, (111), at chemical potentials midway between those of the film's equilibria with its two neighbouring solids. In rev-vdW-DF2's tests of this slab with Cl, CO and an adatom, a finer k-mesh than the energies' moved an energy of adsorption by up to 0.01 eV (0.8%), a wider cell (where the site was the same) by 0.008 eV (0.5%), and more held layers by 0.01 eV (0.7%), where the percentages are of those energies' mean size. By rev-vdW-DF2's static energies this ending would take up more Si even at the film's Si-poor limit, so a lone fragment here binds to a face that would probably be partly covered. The film is taken to be this form of the crystal, though it may grow in another, or be amorphous.", "method": "Plane-wave PAW DFT in our DFT code. rev-vdW-DF2 made the structures and vibrations, from starts that learned potentials proposed, and r²SCAN+rVV10, optB88-vdW and RPBE are single points on those structures. optB88-vdW is close kin to rev-vdW-DF2, so their agreement shows little, and RPBE has no dispersion, so it binds large fragments too weakly. A star marks what is adsorbed. Each fragment is alone in its cell on a clean face, where a film that grows is crowded and rough. Energies are electronic, with no zero-point energy unless they say so. The slab is Ti24Si48, with its lowest 36 atoms held, in a cell of 1.11 nm² by 25 Å, with a dipole correction. Its k-mesh is 2×2 shifted for structures and 3×3 shifted for energies, which are extrapolated from a Gaussian smearing of 0.2 eV. Each energy had a search for lower electronic states. rev-vdW-DF2's also tested for a magnet, and the other methods have spin only where it found one. Wavenumbers are with the slab held still, so by the reduced mass the stretch of a bond to one of its atoms is too low, by up to about half where that atom is much the lighter. Reactants and products are each at their lowest found, and apart, from runs that aren't among those timed here. For a metal complex that any cycle doses, a whole silane, H2, O2, O3 and N2O, that is only among the forms in which it lands from the gas. Free molecules and solids were relaxed in rev-vdW-DF2 too, in cells and meshes of their own, and each method has one cutoff for them and the slab. Atoms count as bonded within 1.22 times the sum of their covalent radii plus 0.1 Å, and hollows of different stacking aren't told apart.", "search": "The learned potential PET-MAD began 18 scans and 40 guesses with the bonds half made, and refined the lowest, which it also tried at 24 other places. Another learned potential climbed from 32 copies of the lowest tops. DFT tried 4 of the lowest paths, and a lower one may exist. Moves between sites and conformers are taken to be faster than the step. One calculator jumped between all these structures, which is the likely cause of any warning on its trajectory's energy.", "known_errors": ["Against 15 barriers of small molecules on Ru, Rh, Ir and NiAl, derived from measurements (three are those of functionals that match molecular beams, one of them RPBE), the mean absolute error was 0.41 eV (46% of the mean size) in rev-vdW-DF2, 0.50 (55%) in r²SCAN+rVV10, 0.35 (39%) in optB88-vdW and 0.16 (18%) in RPBE. On average rev-vdW-DF2 put the 7 from the gas 0.56 eV (77%) too low, the 5 splittings on the surface 0.29 eV (31%) too low and the 3 recombinations 0.28 eV (22%) too high. In rev-vdW-DF2, 29 differences between them of over 0.2 eV (0.87 on average) were 58% off, and 86% had the right sign. So rev-vdW-DF2 missed our pass mark (0.2 eV and 25%, with differences under 50% off and 85% right in sign). RPBE met it. Trends between faces are barely tested. No measured case had a halogen, a precursor or a large ligand, or was on Mo or a silicide.", "A random 162 steps were searched again on PET-MAD alone, about three times as hard and from another seed. In rev-vdW-DF2 its top was over 0.1 eV lower (about 14% of a typical barrier) in 24, and that much higher in 11. Only 10 of the lower ones were converged saddles that lead to the products, and those were at most 0.5 eV lower.", "As a test of the program alone, VASP made r²SCAN+rVV10 single points on the same structures for 1099 steps of smaller fragments without spin. Its barriers differed from our DFT code's by a mean 0.004 eV (0.6% of their mean size), and by at most 0.03."], "outcome": "The top is a saddle that was converged on DFT's forces, with a negative curvature along its mode. DFT relaxations from its two sides gave the structures before and after it. Those could stop at 0.05 eV/Å, so either may be a shelf and no true minimum.", "top_above_the_reactants_eV": {"rev-vdW-DF2": 0.22, "r²SCAN+rVV10": 0.3, "optB88-vdW": 0.17, "RPBE": 0.3, "range": "0.13 eV, 53% of their mean size (0.13 eV without RPBE)"}, "top_above_the_free_molecule_eV": {"rev-vdW-DF2": -1.09, "r²SCAN+rVV10": -1.11, "optB88-vdW": -1.04, "RPBE": -0.33, "range": "0.78 eV, 87% of their mean size (0.07 eV without RPBE)", "signs": "agree"}, "reaction_energy_eV": {"rev-vdW-DF2": -1.03, "r²SCAN+rVV10": -1.08, "optB88-vdW": -1.03, "RPBE": -1.08, "range": "0.05 eV, 5% of their mean size (0.05 eV without RPBE)", "signs": "agree"}, "rates": {"about": "By transition-state theory, at kT/h over the highest in free energy of the top and the two sides, with no tunnelling, diffusion or count of equivalent paths. Where two fragments meet, a constant is per site, and is to be multiplied by both coverages. The adsorbate's atoms vibrate harmonically on a rigid slab, with imaginary modes and those under 50 cm⁻¹ raised to that, which understates the entropy of what is loosely bound.", "°C": [200, 300, 400], "forward": {"rev-vdW-DF2_zero_point_change_to_the_top_eV": -0.04, "rev-vdW-DF2_prefactor_over_the_top_at_300_°C_per_s": "2.1e+12", "log10_rate_constant_per_s": {"rev-vdW-DF2": [10.4, 10.8, 11.1], "r²SCAN+rVV10": [9.6, 10.1, 10.4], "optB88-vdW": [10.9, 11.2, 11.4], "RPBE": [9.6, 10.1, 10.5], "range": [1.3, 1.1, 1.0], "range_without_RPBE": [1.3, 1.1, 1.0]}}, "backward": {"rev-vdW-DF2_zero_point_change_to_the_top_eV": 0.01, "rev-vdW-DF2_prefactor_over_the_top_at_300_°C_per_s": "3.0e+12", "log10_rate_constant_per_s": {"rev-vdW-DF2": [-1.0, 1.4, 3.1], "r²SCAN+rVV10": [-2.5, 0.2, 2.0], "optB88-vdW": [-0.5, 1.8, 3.4], "RPBE": [-2.4, 0.2, 2.0], "range": [2.0, 1.6, 1.4], "range_without_RPBE": [2.0, 1.6, 1.4]}}, "from_the_gas": {"about": "Of an ideal gas that is trapped at every collision, and then either leaves or takes this step, on 15 sites a nm².", "collisions_per_site_and_s_at_10_Pa": [11000.0, 10000.0, 9600.0], "log10_chance_per_collision": {"rev-vdW-DF2": [0.0, 0.0, 0.0], "r²SCAN+rVV10": [0.0, 0.0, 0.0], "optB88-vdW": [0.0, 0.0, 0.0], "RPBE": [-0.8, -1.3, -1.7], "range": [0.8, 1.3, 1.7], "range_without_RPBE": [0.0, 0.0, 0.0]}}}, "in_rev-vdW-DF2": {"apart": {"SiH3F*": "Si to 1 Si and 2 Ti; H to 1 Ti (×2)", "F*": "F to 1 Ti", "SiH3*": "Si to 3 Si and 2 Ti; H to 1 Ti (×2)"}, "along_the_path": {"before": {"eV_against_the_top_on_the_structures_mesh": -0.06, "parting_F1–Si2_Å": 1.83, "bonded": "F to 1 Ti; Si to 1 Si and 1 Ti; H to 1 Ti (×2)"}, "top": {"eV_against_the_top_on_the_structures_mesh": 0.0, "parting_F1–Si2_Å": 2.21, "bonded": "F to 1 Ti; Si to 1 Si and 1 Ti; H to 1 Ti (×2)"}, "after": {"eV_against_the_top_on_the_structures_mesh": -0.79, "parting_F1–Si2_Å": 3.99, "bonded": "F to 1 Ti; Si to 1 Si and 1 Ti; H to 1 Ti"}}, "at_the_top": {"bonds_to_the_slab_Å": {"F1–Ti(s)": [1.96], "Si2–Si(s)": [2.39], "Si2–Ti(s)": [2.5], "H3–Ti(s)": [1.97], "H4–Ti(s)": [1.98]}, "own_bonds_Å": {"F1–Si2": 2.21, "Si2–H3": 1.65, "Si2–H4": 1.59, "Si2–H5": 1.48}, "bader_charge_e": -0.86, "bader_charges_e": {"F1": -0.77, "Si2": 1.73, "H3": -0.61, "H4": -0.62, "H5": -0.59}, "work_function_eV": {"clean": 4.38, "with_it": 4.54}, "d_band_centre_of_the_bonded_atoms_when_clean_eV": 0.95, "largest_move_of_a_slab_atom_Å": 0.28, "wavenumbers_cm-1": "162i 132 160 222 279 354 474 538 659 848 1083 1117 1439 1576 2200", "structure_Å": "F1 0.00 0.00 1.72; Si2 1.22 1.84 1.75; H3 2.53 2.86 1.76; H4 2.32 0.76 1.35; H5 0.86 1.86 3.19; Ti(s) -0.56 -0.98 0.11; Si(s) 0.29 3.22 0.03; Ti(s) 3.01 2.06 0.02"}}, "run_times": ["a search for a fragment's poses with the learned potential PET-MAD (77 atoms): 316 s on 16 vCPUs (AMD EPYC).", "a search for a step's saddles with the learned potential PET-MAD (77 atoms): 1,038 s on 16 vCPUs (AMD EPYC).", "rev-vdW-DF2 search for a saddle and its ends in our DFT code, with the learned potential PET-MAD choosing the steps, 2 runs (77 atoms): 270 to 749 s each on 16 vCPUs (AMD EPYC, Intel Xeon).", "rev-vdW-DF2 relaxation of a slab in our DFT code (72 atoms): 31 s on 16 vCPUs (AMD EPYC).", "rev-vdW-DF2 single point on a slab in our DFT code, with a search for lower electronic states, 3 runs (72 to 77 atoms): 14 to 344 s each on 16 vCPUs (AMD EPYC).", "r²SCAN+rVV10 single point on a slab in our DFT code, with a search for lower electronic states, 2 runs (72 to 77 atoms): 104 to 884 s each on 16 vCPUs (AMD EPYC, Intel Xeon).", "optB88-vdW single point on a slab in our DFT code, with a search for lower electronic states, 2 runs (72 to 77 atoms): 31 to 47 s each on 16 vCPUs (AMD EPYC).", "RPBE single point on a slab in our DFT code, with a search for lower electronic states, 2 runs (72 to 77 atoms): 40 to 53 s each on 16 vCPUs (Intel Xeon).", "searches for saddles and their ends with a learned potential, and not DFT (77 atoms): 22 s on one shared H100.", "rev-vdW-DF2 force constants of an adsorbate by finite differences in our DFT code (77 atoms): 349 s on 16 vCPUs (AMD EPYC)."]}